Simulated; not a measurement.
{"formula": "Ag2CdGeS4", "space_group": "Pna2_1", "property": "lattice thermal conductivity", "of": {"temperature_K": 600}, "method": {"name": "the phonons' Boltzmann equation with three-phonon, four-phonon and isotope scattering, and wave-like tunnelling between branches, on forces from r²SCAN", "program": "The DFT code, phono3py 4.13 and FourPhonon 1.3, with our own scripts for the force constants", "known_error": "In our tests near 300 K, some in PBEsol, crystals that were too anharmonic for this method or had imaginary modes came out at 0.3 to 4 times the measured value."}, "notes": ["The crystal is taken as perfectly ordered, and any mixing of its elements on one kind of site, as in a solid solution, would usually lower the conductivity, and greatly if their masses differ widely.", "An element's sites are numbered in the order in which the structure lists them.", "Wavevectors q are in the reciprocal axes of the conventional cell.", "The remaining notes are on the crystal's structure and ground state.", "r²SCAN puts Cu's and Ag's filled d levels too high, so such a compound's gap is typically 0.6 to 1.1 eV too narrow, and can close."], "caution": "Some of these results are doubtful; see the notes after them.", "values": {"conductivity_W_per_m_K": null}, "structure": {"cell": {"a": 13.821, "b": 8.041, "c": 6.639}, "sites": [["Ag", "4a", 0.0758, 0.2413, 0], ["Ag", "4a", 0.1604, 0.9995, 0.482], ["Cd", "4a", 0.1583, 0.4877, 0.4908], ["Ge", "4a", 0.0902, 0.7424, 0.9971], ["S", "4a", 0.0606, 0.2417, 0.615], ["S", "4a", 0.092, 0.7455, 0.6621], ["S", "4a", 0.164, 0.5132, 0.1074], ["S", "4a", 0.1648, 0.973, 0.1041]], "relaxed_in": "r²SCAN", "starting_structure": "a calculated one from the Materials Project"}, "ground_state": {"method": "r²SCAN", "program": "dft", "energy_above_hull_meV_per_atom": 0, "magnetic_order": "none"}, "notes_on_the_results": {"notes": ["The conductivity isn't settled, since in displacements as large as thermal motion's at 600 K the cubic forces are 32.3% of the harmonic ones, and we trust force constants of the lattice at rest only up to 30%. The fitted force constants give no imaginary phonon.", "Its phonons' widths are on average 13.6% of their frequencies, where we trust this perturbation theory only up to 8%. Without four-phonon scattering, whose calculated rates are unsure once they are so high, the mean width would be 7.9%. The solution itself came to 0.34 W/(m K), as a mean over directions. That and the figures below may be far off, and count as no values. In our tests, crystals that were too anharmonic mostly came out at 0.4 to 0.9 times their measured conductivities, but CuI at 4 times. The force constants were fitted to the forces in 70 randomly displaced supercells, with Born charges found by perturbation theory with r²SCAN.", "By direction, the solution came to 0.33 W/(m K) along a, 0.35 along b and 0.35 along c.", "The heat capacity is 1.76 MJ/(m³ K). In displacements as large as classical thermal motion's, the cubic forces are 32% of the harmonic ones. The strongest bonds set that figure, which says little of a loosely held atom. Over all the modes, most of which carry little heat, the phonons' widths are on average 13.6% of their frequencies, and would be 7.9% without four-phonon scattering. Four-phonon collisions make 40% of the scattering of those that carry the heat.", "Half of the heat is carried by phonons below 19 cm⁻¹, and nine tenths below 84, in a spectrum that reaches 398 and whose widest gap runs from 295 to 352. Half is carried by free paths of over 10.0 nm, in modes that hold 0.25% of the heat capacity. Half is carried by phonons that are faster than 1.5 km/s, and half by those that live longer than 5.4 ps. These medians follow whichever modes still carry the heat, so more scattering can raise them.", "By frequency, in steps of 20 cm⁻¹ from zero, the shares of the heat are 51, 28, 7, 3, 7, 0 and 1%, with 4% above 140. By branch, counted from the lowest at each wavevector, the first 6 carry 31, 35, 6, 1, 1 and 0%, and the other 90 together 26%.", "These are the 8 modes with the largest shares of the heat on this mesh of 147 wavevectors, each with its number of equivalent wavevectors, its frequency, speed and lifetime, and their joint share: branch 1 at q = (0, 1/7, 0), ×2, 10 cm⁻¹, 1.7 km/s, 33 ps, 7.7%; branch 2 at q = (1/3, 0, 0), ×2, 14 cm⁻¹, 1.6 km/s, 19 ps, 6.4%; branch 2 at q = (1/3, 1/7, 0), ×4, 17 cm⁻¹, 1.5 km/s, 12 ps, 5.3%; branch 3 at q = (0, 1/7, 0), ×2, 23 cm⁻¹, 3.5 km/s, 4.8 ps, 4.8%; branch 2 at q = (0, 0, 1/7), ×2, 11 cm⁻¹, 1.5 km/s, 17 ps, 4.2%; branch 2 at q = (0, 1/7, 1/7), ×4, 19 cm⁻¹, 1.8 km/s, 6.7 ps, 4.0%; branch 2 at q = (1/3, 0, 1/7), ×4, 20 cm⁻¹, 1.8 km/s, 5.9 ps, 3.6%; branch 1 at q = (1/3, 1/7, 0), ×4, 16 cm⁻¹, 1.4 km/s, 8.8 ps, 3.5%. The modes nearest Γ also stand for the longer waves that the mesh misses, so their shares, and those of the lowest frequencies, depend on the mesh. The four-phonon rates are sampled at random, so the lifetime and share of a mode that is scattered mostly that way can be far off.", "It would be 32% higher without four-phonon scattering, the same with one isotope of each element, and the same by relaxation times. Tunnelling between modes gives 62% of it, or 0.21 W/(m K), which is left out of the shares of the heat above. Our own correction for the longest sound waves, which phono3py's mesh samples poorly, gives 8% of the conductivity. In grains of 100 nm, whose walls scatter every phonon, it is 0.33 W/(m K), or 97% as much. That includes 0.21 W/(m K) of tunnelling, which was calculated again with the walls' scattering added to the modes' widths. Of the heat in those grains, tunnelling aside, half is carried below 20 cm⁻¹ and nine tenths below 87, and the lowest three branches carry 68%. With tunnelling, the conductivity within such a grain is 0.32 W/(m K) along a, 0.32 along b and 0.33 along c. Tunnelling isn't calculated again for the mean values without four-phonon scattering and with one isotope of each element, but is held at 0.21 W/(m K).", "By the fitted force constants, the lowest optical mode at Γ is 27 cm⁻¹, moving the atoms mostly along b, with 62% of its kinetic energy on Ag (33% on Ag1 and 29% on Ag2), 18% on S, 10% on Ge and 10% on Cd; and the lowest mode of the waves that double the cell, at q = (1/2, 0, 0), is 19 cm⁻¹, moving the atoms mostly along b, with 49% of its kinetic energy on Ag (25% on Ag2 and 25% on Ag1), 21% on S, 17% on Cd and 12% on Ge. Under 40 cm⁻¹ the fit can be off by tens of cm⁻¹, and can hide a weak instability. A mode can be low because its atoms are heavy, so these shares needn't show which atom is held most loosely.", "At 600 K its phonons are strongly damped. Heat then also shifts their frequencies, which is left out, and can change the value by a third or more.", "A separate calculation of its harmonic spectrum, by frozen waves, found no imaginary mode at its own wavevectors."]}, "run_times": {"this_property": ["Drawing of randomly displaced supercells: 3 s on 4 vCPUs (AMD EPYC).", "r²SCAN single point, 74 runs: from 16 s (96 atoms, 3 k-points) to 1.8 min (160 atoms, 2×2×2 k-mesh) on 16 vCPUs, summing to 53 min.", "r²SCAN DFPT permittivity and Born charges with their ground state (32 atoms, 36 k-points, further k-points of its own for the field's response): 3.4 min on 16 vCPUs (AMD EPYC).", "phono3py and FourPhonon, phonon Boltzmann transport with three-phonon scattering and randomly sampled four-phonon processes, after a fit of force constants to given forces (32 atoms, 147 three-phonon q-points): 10 min on 16 vCPUs (AMD EPYC).", "Together these used 18 vCPU-hours."]}}